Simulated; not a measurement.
{"formula": "Pt6AuIn", "space_group": "P4/mmm", "property": "optical response and colour of a metal", "method": {"name": "r²SCAN", "program": "dft", "known_error": "In our tests on 21 metals, its reflectance near 633 nm missed the measured one by 4 percentage points in the median, but by 19 to 28 in copper, TiN and AuAl₂, and in an earlier test by 38 in VN."}, "notes": ["The spectrum is that of independent particles, without local fields or spin–orbit coupling. The free electrons' damping isn't calculated, but taken as 0.1 eV. The transitions between bands are smeared by 0.1 eV, and their lifetimes, which would smooth peaks and dips, are left out.", "A reflectance is a flat surface's at normal incidence, and the colour is that of its mirror reflection in daylight. They and ε are means over polarisations. The film is free-standing and has that mean ε, and the sunlight is AM1.5G. The sphere is far smaller than the wavelength, and a value for a range is a mean over photon energy.", "The lowest plasmon is taken as the first energy at which ε₁ rises through zero with an ε₂ under 2, or under 5 if that zero is sharp. The strongest peak of energy loss can lie far higher. Over 8 eV ε₁ often grazes zero, so the plasmon can be many eV wide, and another zero could have counted. Its energy hasn't been tested against measurement."], "structure": {"cell": {"a": 3.99, "c": 8.032}, "sites": [["Pt", "1a", 0, 0, 0], ["Pt", "1b", 0, 0, 0.5], ["Pt", "4i", 0, 0.5, 0.2507], ["Au", "1c", 0.5, 0.5, 0], ["In", "1d", 0.5, 0.5, 0.5]], "relaxed_in": "r²SCAN", "starting_structure": "a calculated one from the Alexandria database"}, "values": {"unscreened_plasma_energy_of_free_electrons_eV": 5.74, "least_unscreened_plasma_energy_over_polarisations_eV": 5.61, "polarisation_of_plasmon_and_onset": "none, as they are those of the mean ε", "lowest_plasmon_eV": 23.83, "interband_onset_eV": null, "reflectance_percent": {"450 nm": 59, "550 nm": 66, "633 nm": 65, "650 nm": 65}, "permittivity_at_633_nm": {"ε1": -9.7, "ε2": 22}, "interband_ε2": {"0.5 eV": 96, "0.75 eV": 69, "1 eV": 37, "1.25 eV": 30, "1.5 eV": 27, "2 eV": 22, "3 eV": 12, "5 eV": 5.4}, "plasmonic_quality_−ε1/ε2_at_633_nm": 0.44, "colour_CIELAB": {"L*": 85, "a*": -2, "b*": 5, "C*": 6}, "sunlight_absorbed_by_an_opaque_piece_percent": 29, "daylight_through_a_10_nm_film_percent": 21, "width_of_hyperbolic_range_eV": 0.0, "absorption_of_a_small_sphere_in_water_um2_per_um3": {"400 to 700 nm": 16, "700 to 1350 nm": 3.6}, "mean_interband_ε2_from_800_to_2500_nm": 48}, "ground_state": {"method": "r²SCAN", "program": "dft", "energy_above_hull_meV_per_atom": 36, "magnetic_order": "none"}, "notes_on_the_results": {"notes": ["The free electrons' plasma energy is 5.74 eV (5.8 across c and 5.6 along c). The mean ε₁ first rises through zero at 5.41 eV, but with an ε₂ of 5.2 that is too damped to count as a plasmon. The lowest zero that is sharp, or has little loss, is the plasmon at 23.83 eV.", "The mean ε₂ of the transitions between bands is already over 1 at 0.3 eV, the lowest energy that is looked at, so no onset is given. A clear window, in which it stays under 1 just above the plasmon, is looked for only where the plasmon lies under 5 eV.", "At 633 nm, depending on the polarisation, it reflects 66% across c and 63% along c, a contrast of 4 points by the unrounded values.", "The absorption of a small sphere of it in water has no strong, clear peak between 0.5 and 5 eV, but rises to 71 μm² per μm³ by 5 eV. The sphere's plasmon needs ε₁ near −3.5 and a small ε₂.", "From 5.10 eV to 5.25 eV, ε₁ is negative for one polarisation and positive for another. But to count as hyperbolic it has to be larger in size than ε₂ in both, and no such range is 0.05 eV wide. Within that stretch it comes nearest at 5.16 eV, where ε is −0.15 + 5.6i across c and 0.18 + 5.6i along c."]}, "run_times": {"this_property": ["r²SCAN single point with independent-particle optics (8 atoms, 486 k-points, 141 bands, k·p interpolation between the k-points): 2.0 min on 4 vCPUs (Intel Xeon)."]}}